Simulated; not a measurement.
{"formula": "PrVO4", "space_group": "I4_1/amd", "property": "quasiparticle band gap", "method": {"name": "G₀W₀ from r²SCAN with our DFT code's correction for the incomplete basis, without phonons or spin–orbit coupling", "program": "Our DFT code, with the basis correction from", "known_error": "In our tests on 28 compounds of Ti, V or Cr, G₀W₀ from r²SCAN with the basis correction and the self-energy's diagonal alone missed 9 measured band gaps by 0.3 eV on average (by 6% in the median) and by 0.9 at worst, and was too wide in 7 and too narrow in 2. It lay from 0.27 eV below to 2.61 eV above the 19 measured optical gaps, which excitons can lower, and differed from them by 32% in the median. Spin–orbit coupling was included in 24 of those tests."}, "notes": ["Excitons absorb light below this gap: by some tens of meV in a covalent semiconductor, by up to several tenths of an eV in an oxide, and by 1 to 4 eV where molecular ions or separate groups, such as NO₂⁻ or VO₄³⁻, hold them.", "Coordinates of k are in the reciprocal axes of the conventional cell.", "The remaining notes are on the crystal's structure and ground state.", "Pr is calculated as trivalent, with its 4f electrons held in the core, so their moment and levels are left out. Its PAW file is pslibrary's, regenerated with an added f projector that was set by agreement with VASP.", "Pr's filled 4f level can really lie above the anions' bands, and narrow the gap greatly. Pr₂O₃'s measured optical gap is 3.9 eV (quoted by Boust et al., arXiv:2110.00400), while in our test HSE06 gave 5.3 with Pr's 4f shell frozen."], "caution": "Some of these results are doubtful; see the notes after them.", "structure": {"origin_choice": 2, "cell": {"a": 7.415, "c": 6.479}, "sites": [["Pr", "4a", 0, 0.75, 0.125], ["V", "4b", 0, 0.25, 0.375], ["O", "16h", 0, 0.0717, 0.2075]], "relaxed_in": "r²SCAN", "starting_structure": "a calculated one from the Materials Project"}, "values": {"band_gap_eV": 4.96, "gap_type": "direct, or nearly so", "valence_top_at": "Γ", "conduction_bottom_at": "Γ", "least_direct_gap_eV": 4.96, "numerical_error_eV": 0.25, "quasiparticle_weight_at_valence_top": 0.75, "quasiparticle_weight_at_conduction_bottom": 0.77, "gap_between_the_same_states_in_r²SCAN_eV": 3.39, "gap_between_the_same_states_with_bare_exchange_eV": 15.2}, "measured": ["Measured: band gap 3.06 eV (optical absorption)."], "ground_state": {"method": "r²SCAN", "program": "our DFT code", "energy_above_hull_meV_per_atom": 0, "band_gap_eV": 3.39, "magnetic_order_without_4f_moments": "none"}, "notes_on_the_results": {"notes": ["Other k-points, in another valley or along a flat band, lie so near an edge in energy that whether the gap is direct is too close to tell. Taken at face value, the valence band is 0.02 eV lower at a point near k = (0, 0, 0.29) than at Γ.", "On 64 k-points, with the screening and the empty bands cut off at 100 eV, G₀W₀'s gap is an unconverged 5.23 eV between the final edge states. Extrapolating the mesh, from 32 and 64 points, changes that by 0.00 eV. Our DFT code's own correction for the incomplete basis, taken from two further runs on that finer mesh, one without it and one with it and with the program's own choice of bands and screening cutoff, changes it by −0.26 eV. The numerical error is about ±0.25 eV, mostly from the basis. The basis's share of that error isn't measured for this crystal, but is taken as 40% of the correction, and at least 0.25 eV.", "The compact d levels of V converge very slowly with the basis in GW, so where they form a band edge, the gap rests on our DFT code's correction for that basis, and may be off by a few tenths of an eV. Its accuracy isn't established for V, where the error may be larger.", "The 4f electrons of Pr are held in the core, so this is the gap between the other bands, and any 4f level inside it is missed.", "As is usual, this G₀W₀ takes only the self-energy's diagonal, and linearises the quasiparticle equation. The weights Z are from the runs without the basis correction.", "Our DFT code gives the quasiparticle levels and their correction for the basis, and our own scripts extrapolate them in k-points and interpolate them onto a denser mesh of k-points.", "The remaining notes are on the crystal's structure and ground state.", "Learned potentials relaxed some other structures of this formula and put them higher, and DFT didn't calculate them, so one may still be lower."]}, "run_times": {"this_property": ["Our DFT code, G₀W₀@r²SCAN quasiparticle energies with their ground state (12 atoms, 32 k-points, 452 bands, 100 eV screening cutoff): 58 s on 4 vCPUs (Intel Xeon).", "Our DFT code, G₀W₀@r²SCAN quasiparticle energies with their ground state (12 atoms, 4×4×4 k-mesh, 452 bands, 100 eV screening cutoff): 20 s on 16 vCPUs (AMD EPYC).", "Our DFT code, r²SCAN single point with band energies (12 atoms, 45 k-points, bands at 10 k-points): 9 s on 4 vCPUs (Intel Xeon).", "Our DFT code, G₀W₀@r²SCAN quasiparticle energies without the basis correction, with their ground state (12 atoms, 4×4×4 k-mesh, 452 bands, 100 eV screening cutoff): 2.1 min on 4 vCPUs (Intel Xeon).", "Our DFT code, G₀W₀@r²SCAN quasiparticle energies with the basis correction, with their ground state (12 atoms, 4×4×4 k-mesh, 320 bands, 100 eV screening cutoff): 2.1 min on 4 vCPUs (Intel Xeon).", "Together these used 27 vCPU-minutes."]}}